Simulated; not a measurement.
{"formula": "YTiSbO6", "space_group": "P312", "property": "electronic permittivity and Born charges", "method": {"name": "HSE06 perturbation theory, with the ions held, on the structure from r²SCAN", "program": "dft", "known_error": "In our tests of HSE06 on 19 crystals without moments, the electronic permittivity was typically 2% from the measured one, and at worst 35% too low."}, "notes": ["The indices and the reflectance, at normal incidence, hold well below the gap and above the vibrations, and the polarisability is by Clausius and Mossotti's relation. A single permittivity is a mean over directions, and the single index and the reflectance follow from the mean electronic permittivity. The principal indices are listed lowest first, and the birefringence is their spread.", "Tensors have x along a and y in the plane of a and b, and a Born tensor is that of the atom at its site's listed position, with a row for each direction of the field.", "The structure's stability wasn't tested in HSE06.", "The values leave out spin–orbit coupling.", "The remaining notes are on the crystal's structure and ground state.", "In a wide-gap oxide of Ti, V, Nb, Ta, Mo or W, the gap in r²SCAN is typically 0 to 15% below the measured edge of absorption, by our tests."], "values": {"electronic_permittivity": 4.01, "refractive_index": 2.0, "principal_refractive_indices": [1.873, 2.065, 2.065], "birefringence": 0.192, "reflectance_below_the_gap": 0.112, "electronic_polarisability_Å3_per_formula_unit": 13.5, "electronic_permittivity_tensor": [[4.26, 0, 0], [0, 4.26, 0], [0, 0, 3.51]], "born_charges_e": [{"site": "Y", "mean": 4.3, "tensor": [[4.02, 0, 0], [0, 4.02, 0], [0, 0, 4.86]]}, {"site": "Ti", "mean": 5.15, "tensor": [[5.85, 0, 0], [0, 5.85, 0], [0, 0, 3.76]]}, {"site": "Sb", "mean": 4.65, "tensor": [[5.39, 0, 0], [0, 5.39, 0], [0, 0, 3.16]]}, {"site": "O", "mean": -2.35, "tensor": [[-2.5, -0.47, 0.11], [-0.54, -2.58, -0.83], [0.19, -0.88, -1.96]]}]}, "structure": {"cell": {"a": 5.17, "c": 4.86}, "sites": [["Y", "1a", 0, 0, 0], ["Ti", "1d", "1/3", "2/3", 0.5], ["Sb", "1f", "2/3", "1/3", 0.5], ["O", "6l", 0.002, 0.3625, 0.2784]], "relaxed_in": "r²SCAN", "starting_structure": "a calculated one, made by putting other elements into a structure from the Materials Project or the Crystallography Open Database and relaxing it with the learned potential PET-OMat"}, "ground_state": {"method": "r²SCAN", "program": "dft", "energy_above_hull_meV_per_atom": 20, "magnetic_order": "none"}, "run_times": {"this_property": ["HSE06 single point (9 atoms, 3×3×3 k-mesh): 7 s on 16 vCPUs (Intel Xeon).", "HSE06 DFPT permittivity and Born charges with their ground state (9 atoms, 3×3×3 k-mesh, further k-points of its own for the field's response): 29 s on 16 vCPUs (Intel Xeon).", "Together these used 9.6 vCPU-minutes."]}}